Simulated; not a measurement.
{"formula": "BaAg2Hg2O4", "space_group": "P4/nbm", "property": "lattice thermal conductivity", "of": {"temperature_K": 300}, "method": {"name": "the phonons' Boltzmann equation with three-phonon, four-phonon and isotope scattering, and wave-like tunnelling between branches, on forces from r²SCAN", "program": "The DFT code, phono3py 4.13 and FourPhonon 1.3, with our own scripts for the force constants", "known_error": "In our test of r²SCAN near 300 K on 7 crystals with such strongly damped phonons, it was typically a factor of 1.4 from the measured value, and mostly too low."}, "notes": ["The conductivity is a mean over directions, for the perfect lattice as it is at 0 K, whether or not that survives to this temperature.", "The force constants were fitted to the forces in 66 randomly displaced supercells, with Born charges found by perturbation theory with r²SCAN.", "The strongest bonds set the cubic forces' share, which says little of a loosely held atom.", "The carriers' medians are weighted by the heat that each mode carries, and that of the free path needn't be the product of the other two. These medians follow whichever modes still carry the heat, so more scattering can raise them.", "Branches are counted from the lowest at each wavevector.", "The phonons' mesh has 343 wavevectors, and a listed mode's share of the heat is that of all its equivalent wavevectors together. The modes nearest Γ also stand for the longer waves that the mesh misses, so their shares, and those of the lowest frequencies, depend on the mesh.", "Tunnelling between branches is in the conductivity, and is left out of the shares of the heat and of the medians.", "Wavevectors q are in the reciprocal axes of the conventional cell.", "The values leave out spin–orbit coupling.", "The remaining notes are on the crystal's structure and ground state.", "r²SCAN puts Cu's and Ag's filled d levels too high, so such a compound's gap is typically 0.8 to 1.5 eV too narrow, and can close."], "caution": "Some of these results are doubtful; see the notes after them.", "structure": {"origin_choice": 2, "cell": {"a": 6.821, "c": 7.091}, "sites": [["Ag", "4e", 0, 0, 0], ["Ba", "2b", 0.25, 0.25, 0.5], ["Hg", "4h", 0.75, 0.25, 0.2795], ["O", "8m", 0.0419, 0.9581, 0.2887]], "relaxed_in": "r²SCAN", "starting_structure": "a measured one from the Crystallography Open Database"}, "values": {"conductivity_W_per_m_K": 1.5, "conductivity_by_axis_W_per_m_K": {"a": 1.3, "b": 1.3, "c": 1.7}, "isotopically_pure_conductivity_W_per_m_K": 1.5, "conductivity_in_100_nm_grains_W_per_m_K": 1.2, "conductivity_by_axis_within_one_100_nm_grain_W_per_m_K": {"a": 1.1, "b": 1.1, "c": 1.4}, "frequency_below_which_heat_is_carried_in_100_nm_grains_cm-1": {"50%": 36, "90%": 203}, "percent_of_heat_by_the_lowest_three_branches_in_100_nm_grains": 55, "lattice_thermal_diffusivity_mm2_per_s": 0.74, "isochoric_heat_capacity_MJ_per_m3_K": 1.97, "heat_carriers": {"median_free_path_nm": 18, "median_speed_km_per_s": 1.4, "median_lifetime_ps": 11, "percent_of_heat_capacity_that_carries_half_the_heat": 1.0}, "frequency_below_which_heat_is_carried_cm-1": {"50%": 31, "90%": 122}, "percent_of_heat_by_frequency_cm-1": {"0 to 50": 67, "50 to 100": 22, "100 to 150": 2, "150 to 200": 1, "200 to 250": 1, "250 to 300": 1, "300 to 350": 0, "350 to 400": 1, "400 to 450": 1, "over 450": 4}, "percent_of_heat_by_branch": {"1": 22, "2": 23, "3": 19, "4": 2, "5": 0, "6": 0, "7 to 54": 34}, "modes_that_carry_the_most_heat": [{"branch": 3, "at": "q = (1/7, 0, 1/7)", "equivalent_wavevectors": 8, "frequency_cm-1": 31, "speed_km_per_s": 3.1, "lifetime_ps": 14, "percent_of_heat": 5.1}, {"branch": 3, "at": "q = (1/7, 0, 0)", "equivalent_wavevectors": 4, "frequency_cm-1": 21, "speed_km_per_s": 2.9, "lifetime_ps": 24, "percent_of_heat": 4.4}, {"branch": 3, "at": "q = (0, 0, 1/7)", "equivalent_wavevectors": 2, "frequency_cm-1": 25, "speed_km_per_s": 3.6, "lifetime_ps": 28, "percent_of_heat": 3.9}, {"branch": 2, "at": "q = (1/7, 0, 1/7)", "equivalent_wavevectors": 8, "frequency_cm-1": 17, "speed_km_per_s": 1.7, "lifetime_ps": 36, "percent_of_heat": 3.9}, {"branch": 2, "at": "q = (1/7, 0, 0)", "equivalent_wavevectors": 4, "frequency_cm-1": 13, "speed_km_per_s": 1.7, "lifetime_ps": 41, "percent_of_heat": 2.7}, {"branch": 1, "at": "q = (1/7, 0, 0)", "equivalent_wavevectors": 4, "frequency_cm-1": 9, "speed_km_per_s": 1.4, "lifetime_ps": 63, "percent_of_heat": 2.6}, {"branch": 1, "at": "q = (1/7, 0, 1/7)", "equivalent_wavevectors": 8, "frequency_cm-1": 16, "speed_km_per_s": 1.6, "lifetime_ps": 26, "percent_of_heat": 2.6}, {"branch": 2, "at": "q = (1/7, 1/7, 1/7)", "equivalent_wavevectors": 8, "frequency_cm-1": 21, "speed_km_per_s": 1.8, "lifetime_ps": 23, "percent_of_heat": 2.4}], "heat_capacity_weighted_anharmonic_linewidth_percent_of_frequency": 4.3, "cubic_forces_at_classical_thermal_displacements_percent_of_harmonic": 22, "four_phonon_percent_of_heat_carrying_phonons_scattering": 15, "tunnelling_percent_of_conductivity": 15}, "ground_state": {"method": "r²SCAN", "program": "dft", "energy_above_hull_meV_per_atom": 0, "magnetic_order": "none"}, "notes_on_the_results": {"notes": ["The conductivity would be 17% higher without four-phonon scattering, and unchanged in the relaxation-time approximation.", "Our own correction for the longest sound waves, which phono3py's mesh samples poorly, gives 12% of the conductivity.", "The grains' walls are taken to scatter every phonon. The conductivity in grains includes 0.21 W/(m K) of tunnelling, which was calculated again with the walls' scattering added to the modes' widths. The values by axis within one grain include tunnelling.", "Tunnelling isn't calculated again for the mean values without four-phonon scattering and with one isotope of each element, but is held at 0.21 W/(m K).", "By the fitted force constants, the lowest optical mode at Γ is 43 cm⁻¹, moving the atoms mostly perpendicular to c, with 99% of its kinetic energy on Ag; and the lowest mode of the waves that double the cell, at Z, is 30 cm⁻¹, moving the atoms mostly perpendicular to c, with 64% of its kinetic energy on Hg and 27% on Ba. Under 40 cm⁻¹ the fit can be off by tens of cm⁻¹, and can hide a weak instability. A mode can be low because its atoms are heavy, so these shares needn't show which atom is held most loosely.", "At 300 K its phonons are strongly damped. Heat then also shifts their frequencies, which is left out, and can change the value by a third or more.", "A separate calculation of its harmonic spectrum, by frozen waves, found no imaginary mode at its own wavevectors."]}, "run_times": {"this_property": ["Drawing of randomly displaced supercells: 2 s on 4 vCPUs (AMD EPYC).", "r²SCAN single point, 70 runs: from 11 s (72 atoms, 4 k-points) to 50 s (90 atoms, 12 k-points) on 16 vCPUs (AMD EPYC), summing to 27 min.", "r²SCAN DFPT permittivity and Born charges with their ground state (18 atoms, 48 k-points, further k-points of its own for the field's response): 34 s on 16 vCPUs (AMD EPYC).", "phono3py and FourPhonon, phonon Boltzmann transport with three-phonon scattering and randomly sampled four-phonon processes, after a fit of force constants to given forces (18 atoms, 343 three-phonon q-points): 2.7 min on 16 vCPUs (Intel Xeon).", "Together these used 8.2 vCPU-hours."]}}